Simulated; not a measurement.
{"formula": "Ti2TaPd3", "space_group": "Cmmm", "property": "magnetic moments under pressure", "method": {"name": "r²SCAN, from cells of slightly less and more volume with the shape and atoms relaxed, at 0 K", "program": "dft", "known_error": "In our tests of r²SCAN on three strongly magnetic metals, the net moment's fall with pressure was within 12% of the measured one in two of them, but three times too small in YFe₂, and in 29 crystals whose d ln m/d ln V was 1 or more, another meta-GGA found no magnetic order in half, and typically differed by a factor of two in the rest."}, "notes": ["The values leave out spin–orbit coupling.", "The remaining notes are on the crystal's structure and ground state.", "r²SCAN can give a metal moments that are too large, or that the real one lacks, and can choose the wrong order."], "structure": {"cell": {"a": 3.977, "b": 11.881, "c": 3.962}, "sites": [["Ti", "4i", 0, 0.3347, 0], ["Ta", "2a", 0, 0, 0], ["Pd", "2c", 0.5, 0, 0.5], ["Pd", "4j", 0, 0.1672, 0.5]], "relaxed_in": "r²SCAN", "starting_structure": "a calculated one from the Alexandria database"}, "values": {"log_moment_slope_with_log_volume": 3.5, "hydrostatic_bulk_modulus_GPa": 178}, "ground_state": {"method": "r²SCAN", "program": "dft", "energy_above_hull_meV_per_atom": 85, "magnetic_order": "antiferromagnetic"}, "notes_on_the_results": {"notes": ["With 2% less and more volume (steps of 0.02 in ln V), and the shape and atoms relaxed, in the same magnetic order, the pressure changes by +3.72 and −3.39 GPa, which is a bulk modulus of 178 GPa. Each 1% of volume changes a by 0.40%, b by 0.35% and c by 0.25%.", "The integral of the spin density's size, which is 0.26 μB per atom, changes by −7.19% when squeezed and by +6.80% when stretched, so d ln m/d ln V is 3.50."]}, "run_times": {"this_property": ["r²SCAN relaxation in a fixed cell, 8 runs (12 atoms, 540 k-points, spin-polarised): from 50 s (1 step) to 1.9 min (2 steps) on 16 vCPUs (Intel Xeon), summing to 11 min."]}}